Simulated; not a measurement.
{"formula": "Na5NdW4O16", "space_group": "I4_1/a", "property": "band gap", "method": {"name": "HSE06, without phonons or spin–orbit coupling, but for the values that name the coupling", "program": "our DFT code"}, "notes": ["Real 4f levels can lie within the gap, and absorb light below it.", "The remaining notes are on the crystal's structure and ground state.", "Nd is calculated as trivalent, with its 4f electrons held in the core, so their moment and levels are left out. Its PAW file is pslibrary's, regenerated with an added f projector that was set by agreement with VASP.", "The ground state's values with spin–orbit coupling are our DFT code's without it, plus the changes that VASP finds in r²SCAN, since our DFT code can't add it with our PAW files that hold 4f electrons in the core."], "structure": {"origin_choice": 2, "cell": {"a": 11.567, "c": 11.387}, "sites": [["Na", "4a", 0, 0.25, 0.125], ["Na", "16f", 0.1217, 0.0452, 0.8422], ["Nd", "4b", 0, 0.25, 0.625], ["W", "16f", 0.0958, 0.0682, 0.3596], ["O", "16f", 0.0281, 0.3989, 0.2734], ["O", "16f", 0.0609, 0.3662, 0.7941], ["O", "16f", 0.0843, 0.4332, 0.561], ["O", "16f", 0.1832, 0.4659, 0.9852]], "relaxed_in": "r²SCAN", "starting_structure": "a calculated one from the Materials Project"}, "values": {"band_gap_eV": 6.31, "gap_type": "direct", "valence_top_at": "Γ", "conduction_bottom_at": "Γ", "least_direct_gap_eV": 6.31, "band_gap_with_spin_orbit_eV": 6.24, "least_direct_gap_with_spin_orbit_eV": 6.24}, "ground_state": {"method": "r²SCAN", "program": "our DFT code", "energy_above_hull_meV_per_atom": 5, "band_gap_eV": 5.21, "band_gap_with_spin_orbit_eV": 5.14, "magnetic_order_without_4f_moments": "none"}, "notes_on_the_results": {"notes": ["The gap with spin–orbit coupling is HSE06's, less the 0.07 eV that the coupling takes from the gap in VASP's r²SCAN on this structure. That is only an estimate. The least direct gap with it is estimated in the same way. The coupling can't be added in our DFT code, since our PAW files with 4f electrons in the core are only scalar-relativistic."], "on_the_method": {"known_error": "In our tests on 35 oxides of early transition metals to which it gave over 4 eV, HSE06's gap was always wider than the measured one, mostly an edge of absorption, by 1.0 eV on average."}}, "run_times": {"this_property": ["Our DFT code, HSE06 single point with band energies (52 atoms, 2×2×2 k-mesh, bands at 1 k-point): 4.6 min on 16 vCPUs (AMD EPYC)."]}}